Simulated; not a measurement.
{"material": "RuAl(110) on Si-ended W₅Si₃(110) (W₅Si₃ structure)", "family": "metal films on ceramics with which they would react", "design": {"metal": "RuAl(110)", "substrate": "W5Si3(110):Si"}, "interface": "RuAl(110) on Si-ended W₅Si₃(110) (W₅Si₃ structure)", "metal_structure": "caesium chloride", "model": "A clean film on a clean face, at 0 K. It is strained to a common cell with at least six of its atoms to a layer, and never to a smaller one or a multiple of that, even where the two lattices match, so it usually meets the face at many different sites. The work of adhesion is the work to part them, or twice the metal's surface energy if that is less. The contact angle follows from it by the Young–Dupré equation.", "method": "r²SCAN+rVV10 with PAW at 450 eV, in the DFT code. The learned potential PET-MAD searched for the face's reconstruction and the film's placing, and DFT relaxed the lowest that it found, with the ceramic's lower half held and the film's outer layers rigid. There is no dipole correction. Each material's crystal and surface energy, and an insulator's band edges, were calculated once beforehand, and aren't among this design's timed runs.", "check_against_measurements": {"summary": "This method failed its check. On 45 pairs that would react, changes in the work of adhesion were 1.3 J/m² from those of liquid drops, mostly read at second hand, where 0.45 was allowed and predicting none gives 0.94. Under half of the large changes had the right sign. The drops' works were divided by 0.78, for temperature. A real drop lies on the products of its reaction, while this film lies on the unreacted crystal. The angle was not scored, and the height and any barrier are unchecked.", "properties": {}}, "known_limit": "The work to part is the strained film's, while the metal's surface energy is the unstrained one. The contact angle, the cap on the work of adhesion and any interface energy therefore mix the two, and may be biased where the strain changes the film's area by over 5%, as it does in this cell. The size of that bias wasn't calculated.", "warnings": ["This face's ending names its highest atoms, or an ionic crystal's highest cation, which needn't make up its whole outer plane.", "The film is perfectly ordered, and none of its elements is let gather at a face. Its contact angle is only formal."], "work_of_adhesion_J_per_m2": 4.01, "work_to_part_J_per_m2": 4.01, "work_to_part_before_sides_relax_J_per_m2": 4.59, "work_to_part_by_PET_MAD_J_per_m2": 3.31, "given_back_as_sides_relax_J_per_m2": {"film": 0.51, "ceramic": 0.08}, "contact_angle_degrees": 61, "metal_surface_energy_J_per_m2": 2.7, "ceramic_surface_energy_mean_of_both_faces_J_per_m2": 2.75, "first_layer_above_highest_ceramic_atom_angstrom": 1.75, "first_layer_to_nearest_ceramic_atom": {"Al–W": {"least_angstrom": 3.07, "mean_angstrom": 3.34, "film_atoms": 6, "film_atoms_near_the_least": 4, "near_means_within_angstrom": 0.35}, "Al–Si": {"least_angstrom": 2.5, "mean_angstrom": 2.63, "film_atoms": 6, "film_atoms_near_the_least": 6, "near_means_within_angstrom": 0.35}, "Ru–W": {"least_angstrom": 2.85, "mean_angstrom": 3.08, "film_atoms": 6, "film_atoms_near_the_least": 4, "near_means_within_angstrom": 0.35}, "Ru–Si": {"least_angstrom": 2.3, "mean_angstrom": 2.35, "film_atoms": 6, "film_atoms_near_the_least": 6, "near_means_within_angstrom": 0.35}}, "in_the_top_angstrom_of_a_cell_of_the_bare_face": "3 Si", "area_angstrom2": 66.9, "film_principal_strains": [-0.0438, -0.0691], "angle_as_laid_between_film_shortest_in_plane_bond_and_face_shortest_repeat_degrees": 0.0, "k_mesh": [5, 2, 1], "crystals": ["W₅Si₃ is indexed in I4/mcm, with a = 9.601 Å, c = 4.930 Å, as DFT relaxed it. It started from the Materials Project's entry mp-31219, which PET-MAD relaxed first.", "RuAl is indexed in Pm-3m, with a = 2.977 Å, as DFT relaxed it. It started from the Crystallography Open Database's entry 1527371, which PET-MAD relaxed first."], "structure_relaxed_by_PET_MAD": {"cell_angstrom": [[1.683, 4.634, 0.0], [-12.762, 4.634, 0.0], [0.0, 0.0, 31.901]], "elements": ["W", "W", "W", "W", "Si", "Si", "W", "W", "W", "W", "Si", "Si", "Si", "Si", "W", "W", "W", "W", "W", "W", "W", "W", "Si", "Si", "W", "W", "W", "W", "Si", "Si", "Si", "Si", "W", "W", "W", "W", "Si", "Si", "W", "W", "W", "W", "Si", "Si", "Si", "Si", "W", "W", "W", "W", "W", "W", "W", "W", "Si", "Si", "W", "W", "W", "W", "Si", "Si", "Si", "Si", "Al", "Al", "Al", "Al", "Al", "Al", "Ru", "Ru", "Ru", "Ru", "Ru", "Ru", "Al", "Al", "Al", "Al", "Al", "Al", "Ru", "Ru", "Ru", "Ru", "Ru", "Ru", "Al", "Al", "Al", "Al", "Al", "Al", "Ru", "Ru", "Ru", "Ru", "Ru", "Ru", "Al", "Al", "Al", "Al", "Al", "Al", "Ru", "Ru", "Ru", "Ru", "Ru", "Ru"], "positions_angstrom": [[-3.563, 3.916, 5.769], [-9.102, 8.55, 5.769], [-1.138, 3.035, 5.77], [-6.678, 7.67, 5.77], [-1.508, 5.792, 5.5], [-8.73, 5.792, 5.5], [0.759, 4.969, 6.568], [-6.464, 4.969, 6.568], [-3.773, 6.614, 6.569], [-10.995, 6.614, 6.569], [-4.51, 4.259, 7.984], [-10.05, 8.893, 7.984], [-0.186, 2.692, 7.984], [-7.409, 2.692, 7.984], [-2.771, 2.309, 7.965], [-8.311, 6.944, 7.965], [-1.925, 4.643, 7.967], [-9.147, 4.643, 7.967], [-3.745, 6.605, 9.3], [-10.968, 6.605, 9.3], [-0.952, 0.346, 9.299], [-6.492, 4.98, 9.299], [-3.19, 1.16, 10.248], [-8.729, 5.794, 10.248], [-1.062, 3.008, 10.334], [-8.284, 3.008, 10.334], [-3.636, 3.943, 10.335], [-9.176, 8.577, 10.335], [1.262, 3.476, 11.352], [-5.96, 3.476, 11.352], [0.421, 1.159, 11.352], [-5.119, 5.793, 11.352], [-2.784, 6.261, 12.369], [-10.01, 6.256, 12.375], [-1.907, 0.696, 12.376], [-7.45, 5.326, 12.37], [-2.352, 3.472, 12.487], [-9.572, 3.473, 12.488], [-0.094, 2.664, 13.367], [-5.636, 7.292, 13.388], [-4.599, 4.297, 13.392], [-11.825, 4.291, 13.37], [-3.643, 6.575, 14.761], [-10.879, 6.563, 14.78], [0.642, 5.022, 14.781], [-6.593, 5.008, 14.761], [-1.93, 4.632, 14.793], [-9.161, 4.632, 14.799], [-2.758, 2.322, 14.805], [-8.306, 6.953, 14.798], [-4.537, 4.287, 16.08], [-10.078, 8.882, 16.086], [-0.158, 2.705, 16.086], [-5.698, 7.301, 16.077], [-2.331, 3.525, 17.334], [-7.904, 8.063, 17.333], [-1.964, 0.71, 17.189], [-7.488, 5.286, 17.146], [-2.747, 6.302, 17.146], [-9.955, 6.243, 17.191], [0.421, 1.16, 18.01], [-5.12, 5.795, 18.096], [-11.5, 8.111, 18.078], [-5.962, 3.477, 18.053], [-3.663, 6.222, 20.07], [-1.054, 6.916, 19.789], [-4.888, 9.994, 20.073], [-10.028, 8.549, 20.141], [-7.495, 9.299, 19.788], [-11.283, 12.3, 20.143], [-2.884, 8.561, 19.821], [-1.914, 4.621, 19.462], [-5.666, 7.654, 19.829], [-9.317, 10.949, 19.832], [-8.319, 6.96, 19.462], [-11.994, 9.9, 19.834], [-4.275, 8.108, 22.064], [-1.568, 8.907, 22.088], [-6.982, 7.308, 22.092], [-10.656, 10.425, 22.116], [-7.942, 11.236, 22.079], [-13.369, 9.614, 22.081], [-2.399, 6.58, 22.094], [-12.548, 11.938, 22.118], [-5.116, 5.791, 22.104], [-8.765, 8.914, 22.116], [-6.153, 9.636, 22.096], [-11.497, 8.107, 22.155], [-3.773, 6.175, 24.296], [-1.085, 6.947, 24.296], [-4.778, 10.037, 24.296], [-10.154, 8.492, 24.296], [-7.466, 9.264, 24.296], [-11.159, 12.354, 24.296], [-2.932, 8.492, 24.296], [-1.926, 4.63, 24.296], [-5.62, 7.72, 24.296], [-9.312, 10.809, 24.296], [-8.307, 6.947, 24.296], [-12.0, 10.037, 24.296], [-4.276, 8.106, 26.401], [-1.588, 8.878, 26.401], [-6.964, 7.333, 26.401], [-10.656, 10.423, 26.401], [-7.969, 11.195, 26.401], [-13.344, 9.651, 26.401], [-2.429, 6.561, 26.401], [-12.503, 11.968, 26.401], [-5.117, 5.789, 26.401], [-8.81, 8.878, 26.401], [-6.122, 9.651, 26.401], [-11.498, 8.106, 26.401]]}, "structure_relaxed_by_DFT": {"cell_angstrom": [[1.683, 4.634, 0.0], [-12.762, 4.634, 0.0], [0.0, 0.0, 31.901]], "elements": ["W", "W", "W", "W", "Si", "Si", "W", "W", "W", "W", "Si", "Si", "Si", "Si", "W", "W", "W", "W", "W", "W", "W", "W", "Si", "Si", "W", "W", "W", "W", "Si", "Si", "Si", "Si", "W", "W", "W", "W", "Si", "Si", "W", "W", "W", "W", "Si", "Si", "Si", "Si", "W", "W", "W", "W", "W", "W", "W", "W", "Si", "Si", "W", "W", "W", "W", "Si", "Si", "Si", "Si", "Al", "Al", "Al", "Al", "Al", "Al", "Ru", "Ru", "Ru", "Ru", "Ru", "Ru", "Al", "Al", "Al", "Al", "Al", "Al", "Ru", "Ru", "Ru", "Ru", "Ru", "Ru", "Al", "Al", "Al", "Al", "Al", "Al", "Ru", "Ru", "Ru", "Ru", "Ru", "Ru", "Al", "Al", "Al", "Al", "Al", "Al", "Ru", "Ru", "Ru", "Ru", "Ru", "Ru"], "positions_angstrom": [[-3.563, 3.916, 5.769], [-9.102, 8.55, 5.769], [-1.138, 3.035, 5.77], [-6.678, 7.67, 5.77], [-1.508, 5.792, 5.5], [-8.73, 5.792, 5.5], [0.759, 4.969, 6.568], [-6.464, 4.969, 6.568], [-3.773, 6.614, 6.569], [-10.995, 6.614, 6.569], [-4.51, 4.259, 7.984], [-10.05, 8.893, 7.984], [-0.186, 2.692, 7.984], [-7.409, 2.692, 7.984], [-2.771, 2.309, 7.965], [-8.311, 6.944, 7.965], [-1.925, 4.643, 7.967], [-9.147, 4.643, 7.967], [-3.745, 6.605, 9.3], [-10.968, 6.605, 9.3], [-0.952, 0.346, 9.299], [-6.492, 4.98, 9.299], [-3.19, 1.16, 10.248], [-8.729, 5.794, 10.248], [-1.062, 3.008, 10.334], [-8.284, 3.008, 10.334], [-3.636, 3.943, 10.335], [-9.176, 8.577, 10.335], [1.262, 3.476, 11.352], [-5.96, 3.476, 11.352], [0.421, 1.159, 11.352], [-5.119, 5.793, 11.352], [-2.789, 6.258, 12.368], [-10.013, 6.258, 12.372], [-1.907, 0.693, 12.373], [-7.448, 5.328, 12.368], [-2.348, 3.48, 12.479], [-9.572, 3.47, 12.478], [-0.102, 2.671, 13.35], [-5.646, 7.29, 13.367], [-4.59, 4.297, 13.366], [-11.817, 4.28, 13.349], [-3.648, 6.582, 14.744], [-10.895, 6.553, 14.752], [0.661, 5.034, 14.752], [-6.586, 5.004, 14.744], [-1.927, 4.633, 14.786], [-9.161, 4.622, 14.77], [-2.758, 2.33, 14.771], [-8.308, 6.954, 14.786], [-4.537, 4.291, 16.062], [-10.074, 8.873, 16.079], [-0.16, 2.714, 16.078], [-5.697, 7.296, 16.061], [-2.347, 3.491, 17.273], [-7.888, 8.096, 17.272], [-1.961, 0.688, 17.141], [-7.478, 5.324, 17.122], [-2.757, 6.26, 17.123], [-9.955, 6.265, 17.14], [0.423, 1.159, 17.997], [-5.118, 5.794, 18.068], [-11.498, 8.111, 18.058], [-5.959, 3.476, 18.028], [-3.66, 6.222, 20.057], [-1.05, 6.931, 19.775], [-4.887, 9.995, 20.058], [-10.016, 8.564, 20.116], [-7.497, 9.288, 19.775], [-11.292, 12.29, 20.117], [-2.878, 8.563, 19.794], [-1.916, 4.642, 19.376], [-5.669, 7.654, 19.796], [-9.294, 10.967, 19.796], [-8.313, 6.943, 19.374], [-12.014, 9.886, 19.797], [-4.274, 8.109, 22.042], [-1.566, 8.914, 22.062], [-6.982, 7.303, 22.063], [-10.655, 10.426, 22.079], [-7.939, 11.244, 22.06], [-13.37, 9.608, 22.06], [-2.393, 6.589, 22.068], [-12.55, 11.93, 22.089], [-5.115, 5.792, 22.068], [-8.759, 8.923, 22.089], [-6.155, 9.629, 22.069], [-11.496, 8.109, 22.113], [-3.771, 6.178, 24.254], [-1.083, 6.95, 24.254], [-4.776, 10.04, 24.254], [-10.152, 8.495, 24.254], [-7.464, 9.267, 24.254], [-11.157, 12.357, 24.254], [-2.93, 8.495, 24.254], [-1.925, 4.633, 24.254], [-5.618, 7.723, 24.254], [-9.311, 10.812, 24.254], [-8.306, 6.95, 24.254], [-11.999, 10.04, 24.254], [-4.274, 8.109, 26.359], [-1.586, 8.881, 26.359], [-6.962, 7.336, 26.359], [-10.655, 10.426, 26.359], [-7.967, 11.198, 26.359], [-13.343, 9.654, 26.359], [-2.427, 6.564, 26.359], [-12.501, 11.971, 26.359], [-5.115, 5.792, 26.359], [-8.808, 8.881, 26.359], [-6.12, 9.654, 26.359], [-11.496, 8.109, 26.359]]}, "notes_on_the_results": {"warnings": ["By PET-MAD's energies of known phases, these two would react, by 0.07 eV an atom. This is their contact before any new phase has grown."]}, "run_times": ["search of a film's placings with PET-MAD (112 atoms): 107 s on 16 vCPUs (AMD EPYC).", "r²SCAN+rVV10 relaxation of a slab, 5 runs (48 to 112 atoms): 66 to 313 s each on 16 vCPUs (AMD EPYC, Intel Xeon)."]}